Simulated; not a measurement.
{"formula": "Pb4SeCl6", "space_group": "Cm", "property": "electric field gradients and quadrupole couplings", "method": {"name": "r²SCAN+rVV10", "program": "dft", "known_error": "In our tests on 74 crystals, 83 quadrupole couplings of various elements lay typically 10% from the measured ones, and within 25% four times in five, though small ones can be far off."}, "notes": ["The gradients are for atoms at rest. Vzz is the tensor's principal value of largest size. A coupling is the size of eQVzz/h, for the isotope's tabulated quadrupole moment Q (Stone, IAEA, INDC(NDS)-0833, 2021). A site's number counts its element's sites in the structure's order.", "Spin–orbit coupling is left out, which can move the gradients at and beside Pb. In our tests it moved some heavy elements' by next to nothing, and Bi's in Bi₂Se₃ by over half.", "We haven't compared a gradient at Pb1, Pb2, Pb3 and Pb4 with measurement, so the known error doesn't cover it.", "The remaining notes are on the crystal's structure and ground state.", "Without spin–orbit coupling, the gap in r²SCAN+rVV10 of a halide of Tl or Pb is typically about 10% too narrow.", "With spin–orbit coupling a gap in r²SCAN+rVV10 is usually too narrow, so it needn't be nearer the real one than the gap without."], "caution": "Some of these results are doubtful; see the notes after them.", "values": {"sites": {"Pb1": {"Vzz_1e21_V_per_m2": 32.1, "asymmetry": 0.24}, "Pb2": {"Vzz_1e21_V_per_m2": 9.53, "asymmetry": 0.47}, "Pb3": {"Vzz_1e21_V_per_m2": -27.1, "asymmetry": 0.09}, "Pb4": {"Vzz_1e21_V_per_m2": -21.4, "asymmetry": 0.52}, "Se": {"Vzz_1e21_V_per_m2": 8.04, "asymmetry": 0.99}, "Cl1": {"Vzz_1e21_V_per_m2": 1.26, "asymmetry": 0.93, "Vzz_axis": "at 89° to its shortest bond (to Pb)", "isotope": "35Cl", "quadrupole_coupling_size_MHz": 2.49, "highest_NQR_line_MHz": 1.41}, "Cl2": {"Vzz_1e21_V_per_m2": -3.49, "asymmetry": 0.52, "Vzz_axis": "at 84° to its shortest bond (to Pb)", "isotope": "35Cl", "quadrupole_coupling_size_MHz": 6.9, "highest_NQR_line_MHz": 3.6}, "Cl3": {"Vzz_1e21_V_per_m2": -2.41, "asymmetry": 0.22, "Vzz_axis": "at 46° to its shortest bond (to Pb)", "isotope": "35Cl", "quadrupole_coupling_size_MHz": 4.77, "highest_NQR_line_MHz": 2.4}, "Cl4": {"Vzz_1e21_V_per_m2": -4.52, "asymmetry": 0.48, "Vzz_axis": "at 85° to its shortest bond (to Pb)", "isotope": "35Cl", "quadrupole_coupling_size_MHz": 8.94, "highest_NQR_line_MHz": 4.63}, "Cl5": {"Vzz_1e21_V_per_m2": -2.31, "asymmetry": 0.8, "Vzz_axis": "at 59° to its shortest bond (to Pb)", "isotope": "35Cl", "quadrupole_coupling_size_MHz": 4.56, "highest_NQR_line_MHz": 2.52}, "Cl6": {"Vzz_1e21_V_per_m2": -7.17, "asymmetry": 0.19, "Vzz_axis": "at 82° to its shortest bond (to Pb)", "isotope": "35Cl", "quadrupole_coupling_size_MHz": 14.2, "highest_NQR_line_MHz": 7.12}}}, "structure": {"cell": {"a": 17.168, "b": 4.293, "c": 9.289, "beta": 120.96}, "sites": [["Pb", "2a", 0, 0, 0], ["Pb", "2a", 0.2553, 0, 0.5071], ["Pb", "2a", 0.4927, 0, 0.4761], ["Pb", "2a", 0.724, 0, -0.0348], ["Se", "2a", 0.5148, 0, 0.8107], ["Cl", "2a", 0.1367, 0, 0.6611], ["Cl", "2a", 0.1964, 0, 0.1392], ["Cl", "2a", 0.378, 0, 0.0889], ["Cl", "2a", 0.6219, 0, 0.3352], ["Cl", "2a", 0.8123, 0, 0.7466], ["Cl", "2a", 0.866, 0, 0.4105]], "relaxed_in": "r²SCAN+rVV10", "starting_structure": "a calculated one from the Alexandria database"}, "ground_state": {"method": "r²SCAN+rVV10", "program": "dft", "energy_above_hull_meV_per_atom": 28, "magnetic_order": "none"}, "notes_on_the_results": {"notes": ["By Löwdin's projections, Cl2's p orbital along the axis of Vzz holds 1.84 electrons, and the two across it 1.79 each on average; Cl4's p orbital along the axis of Vzz holds 1.88 electrons, and the two across it 1.80 each on average; Cl6's p orbital along the axis of Vzz holds 1.91 electrons, and the two across it 1.78 each on average. These counts move charge from anions to cations, so they compare only between sites with like neighbours, and to about 0.03 electron. In our tests an imbalance of under 0.2 electron followed the gradient poorly.", "Where the asymmetry is near 1, Vzz's sign and axis say little.", "The remaining notes are on the crystal's structure and ground state.", "The crystal's relaxation moved far from the starting structure."]}, "run_times": {"this_property": ["r²SCAN+rVV10 single point with electric field gradients (11 atoms, 135 k-points): 8 s on 16 vCPUs (AMD EPYC).", "r²SCAN+rVV10 single point (11 atoms, 135 k-points): 11 s on 16 vCPUs (AMD EPYC).", "Together these used 5.1 vCPU-minutes."]}}